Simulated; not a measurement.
{"formula": "BaCoIO6", "space_group": "P312", "property": "refractive index and optical absorption", "method": {"name": "r²SCAN by independent particles, moved to HSE06's gap, without excitons, local fields, phonons or spin–orbit coupling", "program": "dft"}, "notes": ["The onsets share the error of HSE06's gap. In our tests on eight compounds of Cr, Fe, Co or Ni without moments, HSE06's gap was always wider than the measured one, by 0.5 to 2.3 eV, about as much as it lay above plain r²SCAN's.", "Coordinates of k are in the reciprocal axes of the conventional cell.", "The remaining notes are on the crystal's structure and ground state.", "The gap in r²SCAN is typically 20 to 30% too narrow, by our tests."], "caution": "Some of these results are doubtful; see the notes after them.", "values": {"refractive_index_at_long_wavelengths": 1.91, "electronic_permittivity": 3.65, "refractive_index_at_589_nm": 1.95, "refractive_index_at_589_nm_by_polarisation": {"across c": 1.99, "along c": 1.86}, "birefringence_at_long_wavelengths": 0.109, "birefringence_at_589_nm": 0.127, "abbe_number": 31, "onset_of_direct_absorption_at_1_per_μm_eV": 4.35, "onset_above_band_gap_eV": 0.21, "onset_of_direct_absorption_at_10_per_μm_eV": 4.55, "direct_absorption_at_589_nm_per_μm": 0, "efficiency_of_an_ideal_solar_cell_0.5_μm_thick_by_direct_absorption_percent": 0.0}, "structure": {"cell": {"a": 5.041, "c": 5.864}, "sites": [["Ba", "1a", 0, 0, 0], ["Co", "1d", "1/3", "2/3", 0.5], ["I", "1f", "2/3", "1/3", 0.5], ["O", "6l", 0.38, 0.0019, 0.6817]], "relaxed_in": "r²SCAN", "starting_structure": "a calculated one, made by putting other elements into a structure from the Materials Project or the Crystallography Open Database and relaxing it with the learned potential PET-OMat"}, "ground_state": {"method": "r²SCAN", "program": "dft", "energy_above_hull_meV_per_atom": 0, "magnetic_order": "none"}, "notes_on_the_results": {"notes": ["The shift to HSE06's gap, of 2.12 eV, is probably set by d or f levels. It would then be false for the other transitions, and this spectrum far from the real one.", "Every transition is moved up by 2.12 eV, which makes the least direct gap 4.22 eV, as in HSE06. The band gap in HSE06 is 4.14 eV, and without phonons nothing is absorbed between the two.", "The transition across r²SCAN's least direct gap, at a point near k = (0.33, 0.33, 0.01), is weak: its Kane energy 2|p|²/m is 0.02 eV, as a mean over polarisations (0.00 across c and 0.06 along c). The first transition at that point whose mean Kane energy is 1 eV or more lies 1.86 eV higher.", "Some polarisation reaches 1 per μm at 4.23 eV, and at 4.39 eV all of them do, a spread of 0.15 eV. By axis, it is first reached at 4.39 eV across c and 4.23 eV along c.", "Up to 11 eV, the mean ε₂, smoothed by 0.1 eV, has 5 peaks, of which the lowest in energy and the most prominent are 1.4 at 4.8 eV, 1.7 at 5.3 eV, 4.9 at 6.6 eV and 4.2 at 8.5 eV.", "The shift exceeds the gap that it corrects, so the strength of the absorption near the edge is uncertain. If p, d or f levels of I form a band edge, spin–orbit coupling mixes them, which can brighten a weak or forbidden transition, though not one that parity forbids, and can shrink the spread between polarisations.", "Spin–orbit coupling, which is left out, narrows the least direct gap by 0.06 eV, and may move the onsets by as much.", "If this gap lies between the filled and the empty d levels of Co, HSE06 may overstate it, since in pyrite it sets such levels over 1 eV farther apart than GW does (Zhang and Jiang, 2021, Front. Chem. 9, 747972). The onsets would then be too high, and the index too low."], "on_the_method": {"known_error": "In our test on pyrite, in which so large a shift was set by d levels, this method put the edge of absorption over 1 eV too high."}}, "run_times": {"this_property": ["HSE06 single point with band energies (9 atoms, 81 k-points, bands at 3 k-points): 26 s on 16 vCPUs (Intel Xeon).", "r²SCAN single point with independent-particle optics (9 atoms, 150 k-points, 75-point k-mesh for the optics, 79 bands, k·p interpolation between the k-points): 38 s on 4 vCPUs (Intel Xeon).", "r²SCAN single point with independent-particle optics (9 atoms, 150 k-points, 1 k-point for the optics, 24 empty bands): 19 s on 4 vCPUs (Intel Xeon).", "Together these used 11 vCPU-minutes."]}}